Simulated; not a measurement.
{"formula": "Rb7Au4H", "space_group": "C2/m", "property": "Mössbauer parameters", "of": {"nucleus": "197Au"}, "method": {"name": "r²SCAN", "program": "dft", "known_error": "Those of linear gold(I) were 11 to 38% too small, and those of square-planar gold(III) up to 1.9 mm/s off, most of all where the measured one is near zero."}, "notes": ["Spin–orbit coupling is left out, which can move the gradients at and beside Au. In our tests it moved some heavy elements' by next to nothing, and Bi's in Bi₂Se₃ by over half.", "The line was fitted to shifts from −1.47 to +2.45 mm/s, so one outside that range may be further off."], "caution": "Some of these results are doubtful; see the notes after them.", "structure": {"cell": {"a": 21.745, "b": 5.246, "c": 8.691, "beta": 107.31}, "sites": [["Rb", "2a", 0, 0, 0], ["Rb", "4i", 0.2164, 0, 0.6634], ["Rb", "4i", 0.3755, 0, 0.0668], ["Rb", "4i", 0.435, 0, 0.6356], ["Au", "4i", 0.0524, 0, 0.6421], ["Au", "4i", 0.1679, 0, 0.2447], ["H", "2b", 0, 0.5, 0]], "relaxed_in": "r²SCAN", "starting_structure": "a calculated one from the Alexandria database"}, "values": {"sites": {"Au1": {"isomer_shift_mm_per_s": null, "quadrupole_splitting_mm_per_s": -1.78, "Vzz_1e21_V_per_m2": -16.5, "asymmetry": 0.33, "Vzz_axis": "towards a neighbouring Au"}, "Au2": {"isomer_shift_mm_per_s": null, "quadrupole_splitting_mm_per_s": -0.98, "Vzz_1e21_V_per_m2": -8.65, "asymmetry": 0.63, "Vzz_axis": "at 53° to its shortest bond (to Rb)"}}}, "ground_state": {"method": "r²SCAN", "program": "dft", "energy_above_hull_meV_per_atom": 34, "magnetic_order": "none"}, "notes_on_the_results": {"notes": ["The parameters are for atoms at rest. Velocities are for the γ ray of 77.3 keV. The splitting has the sign of eQVzz, for the ground level's tabulated quadrupole moment Q of +547 mb (Stone, IAEA, INDC(NDS)-0833, 2021). A site's number counts its element's sites in the structure's order.", "At Au1 the isomer shift comes out as +6.97 mm/s.", "At Au2 the isomer shift comes out as +7.46 mm/s.", "At Au2, a coarser mesh of k-points changes the quadrupole splitting by 0.07 mm/s.", "By Löwdin's projections in the DFT code, Au1's d orbitals hold 9.93 electrons, and dxy + dx²−y² − (dxz + dyz)/2 − dz² is +0.02, with z along the axis of Vzz; Au2's d orbitals hold 9.95 electrons, and dxy + dx²−y² − (dxz + dyz)/2 − dz² is 0.00, with z along the axis of Vzz. These counts move charge from anions to cations, so they compare only between sites with like neighbours, and to about 0.03 electron. A positive imbalance makes Vzz more positive, but uneven p orbitals, which aren't counted, often outweigh it.", "The isomer shift is against a source in Pt, from the density at the nucleus by a straight line that is fitted to the measured shifts of 12 sites. It misses those by nearly a fifth of their range, so the shift isn't given as a value."]}, "run_times": {"this_property": ["r²SCAN single point with electric field gradients (12 atoms, 441 k-points): 2.5 min on 4 vCPUs (Intel Xeon).", "r²SCAN single point with electric field gradients on a coarser k-mesh as a check (12 atoms, 200 k-points): 52 s on 4 vCPUs (Intel Xeon).", "r²SCAN single point (12 atoms, 200 k-points): 15 s on 16 vCPUs (AMD EPYC).", "Together these used 17 vCPU-minutes."]}}